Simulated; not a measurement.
{"step": "SiBrCl* → SiCl* + Br*", "face": "tetragonal WSi₂(112)", "about": "Part of a network of reactions for the thermal atomic layer deposition of WSi2 on itself. The slab was cut from the crystal at rev-vdW-DF2's lattice (a = 3.226, c = 7.858 Å), and is 8.4 Å thick, with its lowest 57% of atoms held and Si outermost. In rev-vdW-DF2 it had the lowest surface energy of 19 endings of 9 low-index faces that aren't polar, each in its smallest cell, at chemical potentials midway between those of the film's equilibria with its two neighbouring solids. In rev-vdW-DF2's tests of this slab with Cl, CO and an adatom, a finer k-mesh than the energies' moved an energy of adsorption by up to 0.005 eV (0.3%), a wider cell (where the site was the same) by 0.04 eV (2.4%), and more held layers by 0.09 eV (5.5%), where the percentages are of those energies' mean size. Its outer atoms shift off their symmetric places, in patterns that lie within 0.02 eV a cell of one another. The film is taken to be this form of the crystal, though it may grow in another, or be amorphous.", "method": "Plane-wave PAW DFT in our DFT code. rev-vdW-DF2 made the structures and vibrations, from starts that learned potentials proposed, and r²SCAN+rVV10, optB88-vdW and RPBE are single points on those structures. optB88-vdW is close kin to rev-vdW-DF2, so their agreement shows little, and RPBE has no dispersion, so it binds large fragments too weakly. A star marks what is adsorbed. Each fragment is alone in its cell on a clean face, where a film that grows is crowded and rough. Energies are electronic, with no zero-point energy unless they say so. The slab is W24Si60, with its lowest 48 atoms held, in a cell of 1.24 nm² by 25 Å, with a dipole correction. Its k-mesh is 2×2 shifted for structures and 3×3 for energies, which are extrapolated from a Gaussian smearing of 0.2 eV. Each energy had a search for lower electronic states. rev-vdW-DF2's also tested for a magnet, and the other methods have spin only where it found one. Wavenumbers are with the slab held still, so by the reduced mass the stretch of a bond to one of its atoms is too low, by up to about half where that atom is much the lighter. Reactants and products are each at their lowest found, and apart, from runs that aren't among those timed here. Atoms count as bonded within 1.22 times the sum of their covalent radii plus 0.1 Å, and hollows of different stacking aren't told apart.", "search": "The learned potential PET-MAD began 18 scans and 40 guesses with the bonds half made, and refined the lowest, which it also tried at 24 other places. Another learned potential climbed from 32 copies of the lowest tops. DFT tried 2 of the lowest paths, and a lower one may exist. Moves between sites and conformers are taken to be faster than the step. One calculator jumped between all these structures, which is the likely cause of any warning on its trajectory's energy.", "known_errors": ["Against 15 barriers of small molecules on Ru, Rh, Ir and NiAl, derived from measurements (three are those of functionals that match molecular beams, one of them RPBE), the mean absolute error was 0.41 eV (46% of the mean size) in rev-vdW-DF2, 0.50 (55%) in r²SCAN+rVV10, 0.35 (39%) in optB88-vdW and 0.16 (18%) in RPBE. On average rev-vdW-DF2 put the 7 from the gas 0.56 eV (77%) too low, the 5 splittings on the surface 0.29 eV (31%) too low and the 3 recombinations 0.28 eV (22%) too high. In rev-vdW-DF2, 29 differences between them of over 0.2 eV (0.87 on average) were 58% off, and 86% had the right sign. So rev-vdW-DF2 missed our pass mark (0.2 eV and 25%, with differences under 50% off and 85% right in sign). RPBE met it. Trends between faces are barely tested. No measured case had a halogen, a precursor or a large ligand, or was on Mo or a silicide.", "A random 162 steps were searched again on PET-MAD alone, about three times as hard and from another seed. In rev-vdW-DF2 its top was over 0.1 eV lower (about 14% of a typical barrier) in 24, and that much higher in 11. Only 10 of the lower ones were converged saddles that lead to the products, and those were at most 0.5 eV lower.", "As a test of the program alone, VASP made r²SCAN+rVV10 single points on the same structures for 1099 steps of smaller fragments without spin. Its barriers differed from our DFT code's by a mean 0.004 eV (0.6% of their mean size), and by at most 0.03."], "outcome": "The top is a saddle that was converged on DFT's forces, with a negative curvature along its mode. DFT relaxations from its two sides gave the structures before and after it. Those could stop at 0.05 eV/Å, so either may be a shelf and no true minimum.", "top_above_the_reactants_eV": {"rev-vdW-DF2": 0.17, "r²SCAN+rVV10": 0.21, "optB88-vdW": 0.19, "RPBE": 0.19, "range": "0.04 eV, 21% of their mean size (0.04 eV without RPBE)"}, "reaction_energy_eV": {"rev-vdW-DF2": -0.27, "r²SCAN+rVV10": -0.31, "optB88-vdW": -0.26, "RPBE": -0.39, "range": "0.13 eV, 42% of their mean size (0.05 eV without RPBE)", "signs": "agree"}, "rates": {"about": "By transition-state theory, at kT/h over the highest in free energy of the top and the two sides, with no tunnelling, diffusion or count of equivalent paths. Where two fragments meet, a constant is per site, and is to be multiplied by both coverages. The adsorbate's atoms vibrate harmonically on a rigid slab, with imaginary modes and those under 50 cm⁻¹ raised to that, which understates the entropy of what is loosely bound.", "°C": [200, 300, 400], "forward": {"rev-vdW-DF2_zero_point_change_to_the_top_eV": -0.01, "rev-vdW-DF2_prefactor_over_the_top_at_300_°C_per_s": "1.9e+12", "log10_rate_constant_per_s": {"rev-vdW-DF2": [10.6, 10.9, 11.2], "r²SCAN+rVV10": [10.1, 10.5, 10.8], "optB88-vdW": [10.3, 10.7, 10.9], "RPBE": [10.4, 10.7, 11.0], "range": [0.5, 0.4, 0.4], "range_without_RPBE": [0.5, 0.4, 0.4]}}, "backward": {"rev-vdW-DF2_zero_point_change_to_the_top_eV": -0.01, "rev-vdW-DF2_prefactor_over_the_top_at_300_°C_per_s": "1.3e+12", "log10_rate_constant_per_s": {"rev-vdW-DF2": [7.6, 8.4, 8.9], "r²SCAN+rVV10": [6.6, 7.6, 8.3], "optB88-vdW": [7.4, 8.2, 8.8], "RPBE": [6.0, 7.1, 7.8], "range": [1.6, 1.3, 1.1], "range_without_RPBE": [1.0, 0.8, 0.6]}}}, "in_rev-vdW-DF2": {"apart": {"SiBrCl*": "Si to 1 Si and 1 W", "Br*": "Br to 1 Si", "SiCl*": "Si to 2 Si and 1 W"}, "along_the_path": {"before": {"eV_against_the_top_on_the_structures_mesh": -0.14, "parting_Si2–Br3_Å": 2.29, "bonded": "Si to 1 Si and 1 W"}, "top": {"eV_against_the_top_on_the_structures_mesh": 0.0, "parting_Si2–Br3_Å": 2.44, "bonded": "Si to 2 Si and 1 W; Br to 1 Si"}, "after": {"eV_against_the_top_on_the_structures_mesh": -0.5, "parting_Si2–Br3_Å": 3.85, "bonded": "Si to 2 Si and 1 W; Br to 1 Si"}}, "at_the_top": {"bonds_to_the_slab_Å": {"Si2–Si(s)": [2.37, 2.8], "Si2–W(s)": [2.5], "Br3–Si(s)": [2.77]}, "own_bonds_Å": {"Cl1–Si2": 2.1, "Si2–Br3": 2.44}, "bader_charge_e": -0.32, "bader_charges_e": {"Cl1": -0.73, "Si2": 0.94, "Br3": -0.53}, "work_function_eV": {"clean": 4.63, "with_it": 4.8}, "d_band_centre_of_the_bonded_atoms_when_clean_eV": -0.31, "largest_move_of_a_slab_atom_Å": 0.42, "wavenumbers_cm-1": "32i 46 64 95 129 175 269 299 494", "structure_Å": "Cl1 0.00 0.00 2.56; Si2 1.25 -1.09 1.26; Br3 1.06 -3.23 2.43; W(s) 1.07 -1.57 -1.18; Si(s) 0.25 0.80 -0.55; Si(s) 3.19 -0.18 0.25; Si(s) -0.12 -3.46 -0.06"}}, "run_times": ["a search for a fragment's poses with the learned potential PET-MAD (87 atoms): 893 s on 16 vCPUs (Intel Xeon).", "a search for a step's saddles with the learned potential PET-MAD (87 atoms): 407 s on 16 vCPUs (AMD EPYC).", "rev-vdW-DF2 search for a saddle and its ends in our DFT code, with the learned potential PET-MAD choosing the steps (87 atoms): 578 s on 16 vCPUs (Intel Xeon).", "rev-vdW-DF2 relaxation of a slab in our DFT code (84 atoms): 26 s on 16 vCPUs (AMD EPYC).", "rev-vdW-DF2 single point on a slab in our DFT code, with a search for lower electronic states, 3 runs (84 to 87 atoms): 16 to 173 s each on 16 vCPUs (AMD EPYC).", "r²SCAN+rVV10 single point on a slab in our DFT code, with a search for lower electronic states, 2 runs (84 to 87 atoms): 82 to 677 s each on 16 vCPUs (AMD EPYC, Intel Xeon).", "optB88-vdW single point on a slab in our DFT code, with a search for lower electronic states, 2 runs (84 to 87 atoms): 29 to 127 s each on 16 vCPUs (AMD EPYC, Intel Xeon).", "RPBE single point on a slab in our DFT code, with a search for lower electronic states, 2 runs (84 to 87 atoms): 19 to 40 s each on 16 vCPUs (AMD EPYC, Intel Xeon).", "searches for saddles and their ends with a learned potential, and not DFT (87 atoms): 20 s on one shared H100.", "rev-vdW-DF2 force constants of an adsorbate by finite differences in our DFT code (87 atoms): 217 s on 16 vCPUs (AMD EPYC)."]}